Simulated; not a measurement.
{"formula": "LaCrS3", "space_group": "Pnma", "property": "lattice thermal conductivity", "of": {"temperature_K": 600}, "method": {"name": "the phonons' Boltzmann equation with three-phonon, four-phonon and isotope scattering but none by spins, and wave-like tunnelling between branches, on forces from r²SCAN", "program": "The DFT code, phono3py 4.13 and FourPhonon 1.3, with our own scripts for the force constants", "known_error": "In our test of r²SCAN near 300 K on 44 crystals that are bonded in three dimensions, it lay typically 13% above single crystals' measured values and 50% above polycrystals', and one in ten was off by a factor of 2. None of those was a metal or a magnet, or held hydrogen."}, "notes": ["The crystal is taken as perfectly ordered, and any mixing of its elements on one kind of site, as in a solid solution, would usually lower the conductivity, and greatly if their masses differ widely.", "The conductivity is a mean over directions, for the perfect lattice as it is at 0 K, whether or not that survives to this temperature.", "The force constants were fitted to the forces in 70 randomly displaced supercells, with Born charges found by perturbation theory with PBEsol+U, on the crystal as relaxed in that, with a U of 2.8 eV on Cr.", "The forces are those of the antiferromagnetic state that was calculated, at 0 K. Heat that the spins carry is left out, and so is their scattering of phonons. That scattering would lower the lattice's part, above all where the spins are disordered. In our test at 300 K, MnF₂, MnO and MnTe, and NiO and Fe₂O₃ with a U, came out at 0.7 to 1.4 times their measured conductivities, but Cr₂O₃ at 3.4 times.", "The strongest bonds set the cubic forces' share, which says little of a loosely held atom.", "The carriers' medians are weighted by the heat that each mode carries, and that of the free path needn't be the product of the other two. These medians follow whichever modes still carry the heat, so more scattering can raise them.", "The carriers' speed along a direction is only its part that way, and the figures that name no direction are of the mean.", "Branches are counted from the lowest at each wavevector.", "The phonons' mesh has 273 wavevectors, and a listed mode's share of the heat is that of all its equivalent wavevectors together. The modes nearest Γ also stand for the longer waves that the mesh misses, so their shares, and those of the lowest frequencies, depend on the mesh.", "Tunnelling between branches is in the conductivity, and is left out of the shares of the heat and of the medians.", "The grains' walls are taken to scatter every phonon. The values by axis within one grain have the bulk crystal's tunnelling.", "An element's sites are numbered in the order in which the structure lists them.", "The heat capacity and the diffusivity too are the vibrations' alone.", "Wavevectors q are in the reciprocal axes of the conventional cell.", "The remaining notes are on the crystal's structure and ground state.", "r²SCAN can choose the wrong magnetic order, or give one to a crystal that really has none."], "caution": "The crystal's structure or ground state is in some doubt; see the notes after the results.", "values": {"conductivity_W_per_m_K": 2.5, "conductivity_by_axis_W_per_m_K": {"a": 1.7, "b": 3.8, "c": 1.9}, "isotopically_pure_conductivity_W_per_m_K": 2.5, "conductivity_in_100_nm_grains_W_per_m_K": 2.0, "conductivity_by_axis_within_one_100_nm_grain_W_per_m_K": {"a": 1.4, "b": 3.2, "c": 1.5}, "frequency_below_which_heat_is_carried_in_100_nm_grains_cm-1": {"50%": 76, "90%": 188}, "percent_of_heat_by_the_lowest_three_branches_in_100_nm_grains": 40, "lattice_thermal_diffusivity_mm2_per_s": 1.2, "isochoric_heat_capacity_MJ_per_m3_K": 2.04, "heat_carriers": {"median_free_path_nm": 16, "median_speed_km_per_s": 2.8, "median_lifetime_ps": 4.9, "percent_of_heat_capacity_that_carries_half_the_heat": 0.95}, "heat_carriers_along_the_best_direction": {"median_speed_km_per_s": 2.0, "median_lifetime_ps": 3.3, "percent_of_heat_capacity_that_carries_half_the_heat": 1.9}, "heat_carriers_along_the_worst_direction": {"median_speed_km_per_s": 2.0, "median_lifetime_ps": 6.9, "percent_of_heat_capacity_that_carries_half_the_heat": 0.34}, "frequency_below_which_heat_is_carried_cm-1": {"50%": 62, "90%": 171}, "percent_of_heat_by_frequency_cm-1": {"0 to 50": 36, "50 to 75": 23, "75 to 100": 10, "100 to 125": 9, "125 to 150": 8, "150 to 175": 5, "175 to 200": 3, "200 to 225": 1, "225 to 250": 1, "over 250": 5}, "percent_of_heat_by_branch": {"1": 17, "2": 16, "3": 16, "4": 5, "5": 10, "6": 1, "7 to 60": 35}, "modes_that_carry_the_most_heat": [{"branch": 3, "at": "q = (0, 1/13, 0)", "equivalent_wavevectors": 2, "frequency_cm-1": 40, "speed_km_per_s": 5.8, "lifetime_ps": 20, "percent_of_heat": 4.0}, {"branch": 3, "at": "q = (0, 0, 1/3)", "equivalent_wavevectors": 2, "frequency_cm-1": 48, "speed_km_per_s": 5.5, "lifetime_ps": 13, "percent_of_heat": 3.1}, {"branch": 3, "at": "q = (1/7, 0, 0)", "equivalent_wavevectors": 2, "frequency_cm-1": 31, "speed_km_per_s": 5.0, "lifetime_ps": 23, "percent_of_heat": 2.8}, {"branch": 1, "at": "q = (1/7, 1/13, 0)", "equivalent_wavevectors": 4, "frequency_cm-1": 28, "speed_km_per_s": 3.0, "lifetime_ps": 30, "percent_of_heat": 2.7}, {"branch": 3, "at": "q = (1/7, 1/13, 0)", "equivalent_wavevectors": 4, "frequency_cm-1": 52, "speed_km_per_s": 5.5, "lifetime_ps": 7.9, "percent_of_heat": 2.3}, {"branch": 5, "at": "q = (1/7, 1/13, 1/3)", "equivalent_wavevectors": 8, "frequency_cm-1": 69, "speed_km_per_s": 4.8, "lifetime_ps": 4.9, "percent_of_heat": 2.3}, {"branch": 5, "at": "q = (1/7, 0, 1/3)", "equivalent_wavevectors": 4, "frequency_cm-1": 58, "speed_km_per_s": 5.2, "lifetime_ps": 7.1, "percent_of_heat": 2.3}, {"branch": 2, "at": "q = (1/7, 1/13, 1/3)", "equivalent_wavevectors": 8, "frequency_cm-1": 42, "speed_km_per_s": 3.2, "lifetime_ps": 10, "percent_of_heat": 2.2}], "heat_capacity_weighted_anharmonic_linewidth_percent_of_frequency": 2.2, "cubic_forces_at_classical_thermal_displacements_percent_of_harmonic": 22, "four_phonon_percent_of_heat_carrying_phonons_scattering": 9, "tunnelling_percent_of_conductivity": 10}, "structure": {"cell": {"a": 7.837, "b": 3.817, "c": 13.259}, "sites": [["La", "4c", 0.088, 0.25, 0.1706], ["Cr", "4c", 0.3454, 0.25, 0.9475], ["S", "4c", 0.1981, 0.25, 0.7896], ["S", "4c", 0.3337, 0.25, 0.5043], ["S", "4c", 0.4833, 0.25, 0.1076]], "relaxed_in": "r²SCAN", "starting_structure": "a calculated one from the Materials Project"}, "ground_state": {"method": "r²SCAN", "program": "dft", "energy_above_hull_meV_per_atom": 0, "magnetic_order": "antiferromagnetic"}, "notes_on_the_results": {"notes": ["The conductivity would be 9% higher without four-phonon scattering, and unchanged in the relaxation-time approximation.", "Our own correction for the longest sound waves, which phono3py's mesh samples poorly, gives 13% of the conductivity.", "Tunnelling isn't calculated again for the mean values without four-phonon scattering, with one isotope of each element and in grains, but is held at 0.24 W/(m K).", "By the fitted force constants, the lowest optical mode at Γ is 65 cm⁻¹, moving the atoms mostly along a, with 89% of its kinetic energy on La and 10% on S; and the lowest mode of the waves that double the cell, at q = (0, 0, 1/2), is 39 cm⁻¹, moving the atoms mostly along a, with 55% of its kinetic energy on La, 29% on S (10% on S1) and 16% on Cr. Under 40 cm⁻¹ the fit can be off by tens of cm⁻¹, and can hide a weak instability.", "A separate calculation of its harmonic spectrum, by frozen waves, found no imaginary mode at its own wavevectors.", "The remaining notes are on the crystal's structure and ground state.", "Without a U, the gap in r²SCAN of a compound with moments on an open d shell can be several times too narrow."]}, "run_times": {"this_property": ["Drawing of randomly displaced supercells: 2 s on 4 vCPUs (AMD EPYC).", "r²SCAN single point, 74 runs (spin-polarised): from 28 s (60 atoms, 2×2×2 k-mesh) to 3.0 min (80 atoms, 2×2×2 k-mesh) on 16 vCPUs, summing to 83 min.", "PBEsol+U single point, 12 runs (20 atoms, spin-polarised): from 16 s (16 k-points, light settings) to 37 s (24 k-points) on 4 vCPUs (AMD EPYC), summing to 5.3 min.", "PBEsol+U single point, 2 runs (20 atoms, spin-polarised): 33 s (120 k-points) and 40 s (128 k-points) on 16 vCPUs (AMD EPYC).", "PBEsol+U search for the lowest filling of the orbitals, 2 runs (20 atoms, 8 k-points, spin-polarised, light settings): 16 to 27 s each on 4 vCPUs (AMD EPYC).", "PBEsol+U relaxation (20 atoms, 48 k-points, spin-polarised, 5 steps): 27 s on 16 vCPUs (AMD EPYC).", "PBEsol+U single point with band energies, 2 runs (20 atoms, 120 k-points, spin-polarised): 33 s (bands at 4 k-points) and 86 s (bands at 96 k-points) on 16 vCPUs (AMD EPYC).", "PBEsol+U DFPT permittivity and Born charges with their ground state (20 atoms, 120 k-points, 1,200-point k-mesh for the field's response in a reduced basis, spin-polarised): 16 min on 32 vCPUs (AMD EPYC).", "phono3py and FourPhonon, phonon Boltzmann transport with three-phonon scattering and randomly sampled four-phonon processes, after a fit of force constants to given forces (20 atoms, 273 three-phonon q-points): 5.1 min on 16 vCPUs (AMD EPYC).", "Together these used 33 vCPU-hours."]}}